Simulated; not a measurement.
{"formula": "CsMnF4", "space_group": "P4/n", "property": "electric field gradients and quadrupole couplings", "method": {"name": "r²SCAN+U (U = 1.7 eV on Mn)", "program": "dft", "known_error": "In our tests on 74 crystals, none a known magnet or with a U, 83 quadrupole couplings lay typically 10% from the measured ones, but small ones can be far off, and in four salts with nearly degenerate d orbitals Fe's Mössbauer splittings were mostly 1.6 to 3 times too large."}, "notes": ["The gradients are for atoms at rest. Vzz is the tensor's principal value of largest size. A coupling is the size of eQVzz/h, for the isotope's tabulated quadrupole moment Q (Stone, IAEA, INDC(NDS)-0833, 2021). A site's number counts its element's sites in the structure's order.", "The gradients are those of the magnetic state, whose order, uneven filling of the orbitals or slight distortion can give a site a gradient or an asymmetry that the structure's symmetry forbids. Where it makes a site's atoms differ, the largest is given. An NQR line leaves out the hyperfine field of that order, which would split it.", "The remaining notes are on the crystal's structure and ground state.", "In our tests on five chlorides and bromides, the gap in r²SCAN with a U was up to 1.5 eV too narrow. We have tested no fluoride, whose gap may be several eV too narrow.", "r²SCAN+U can choose the wrong magnetic order, or give one to a crystal that really has none."], "caution": "Some of these results are doubtful; see the notes after them.", "structure": {"origin_choice": 2, "cell": {"a": 7.973, "c": 6.333}, "sites": [["Cs", "2a", 0.25, 0.75, 0], ["Cs", "2c", 0.25, 0.25, 0.0574], ["Mn", "4e", 0, 0, 0.5], ["F", "8g", 0.0033, 0.7324, 0.5517], ["F", "8g", 0.0253, 0.4653, 0.784]], "relaxed_in": "r²SCAN+U (U = 1.7 eV on Mn)", "starting_structure": "a calculated one from the Materials Project"}, "values": {"sites": {"Cs1": {"Vzz_1e21_V_per_m2": 0.58, "asymmetry": 0.0, "isotope": "133Cs", "quadrupole_coupling_size_MHz": 0.048, "highest_NQR_line_MHz": 0.01}, "Cs2": {"Vzz_1e21_V_per_m2": -4.77, "asymmetry": 0.0, "isotope": "133Cs", "quadrupole_coupling_size_MHz": 0.396, "highest_NQR_line_MHz": 0.085}, "Mn": {"Vzz_1e21_V_per_m2": -1.99, "asymmetry": 0.87, "Vzz_axis": "at 88° to its shortest bond (to F)", "isotope": "55Mn", "quadrupole_coupling_size_MHz": 15.9, "highest_NQR_line_MHz": 4.3}, "F1": {"Vzz_1e21_V_per_m2": 12.2, "asymmetry": 0.04}, "F2": {"Vzz_1e21_V_per_m2": 10.0, "asymmetry": 0.12}}}, "ground_state": {"method": "r²SCAN+U", "program": "dft", "energy_above_hull_meV_per_atom": 0, "magnetic_order": "ferromagnetic", "kind_of_order_is_decided_in_this_method": false}, "notes_on_the_results": {"notes": ["By Löwdin's projections, Mn's d orbitals hold 4.87 electrons, and dxy + dx²−y² − (dxz + dyz)/2 − dz² is −0.44, with z along the axis of Vzz. These counts move charge from anions to cations, so they compare only between sites with like neighbours, and to about 0.03 electron. A positive imbalance makes Vzz more positive, but uneven p orbitals, which aren't counted, often outweigh it.", "Where the asymmetry is near 1, Vzz's sign and axis say little.", "The remaining notes are on the crystal's structure and ground state.", "The magnetic order is undecided, since the lowest states are too close to rank with confidence.", "The gap depends on the order: in r²SCAN+U and on the same k-points, another state, with opposed spins and no net moment, has a gap that is 0.09 eV wider.", "The electrons with a U may settle in several states, and this is the lowest that a search found in this cell."]}, "run_times": {"this_property": ["r²SCAN+U single point with electric field gradients (24 atoms, 128 k-points, spin-polarised): 35 s on 16 vCPUs (AMD EPYC).", "r²SCAN+U single point (24 atoms, 128 k-points, spin-polarised): 42 s on 16 vCPUs (AMD EPYC).", "Together these used 21 vCPU-minutes."]}}